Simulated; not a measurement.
{"formula": "MnAuTe2", "space_group": "R-3m", "property": "orbital make-up of the electronic states", "method": {"name": "r²SCAN+rVV10, with Löwdin's projections of the states", "program": "our DFT code", "known_error": "In our tests on 61 crystals, our DFT code and VASP agreed within 0.05 eV on a centre and 1 point on a share nine times in ten, but another choice of orbitals often changes a share by 10 to 60% of itself, and typically moves a centre by 0.1 eV, or by 0.3 for an early metal's d and 0.7 for a metal's p."}, "notes": ["Our DFT code projects the states on free atoms' orbitals, made orthogonal by Löwdin's method, and our own script averages over energy, so counts and shares are approximate.", "A shell's centre is the mean energy of the middle 80% of its filled states, over all its element's atoms, and its marks are the means around their 10% and 90% points. Its count includes its share of the bonds, so a formally empty shell has one too.", "Energies are from the Fermi level, and states are counted down to −12 eV, or −17 for Te 5s and Te 5p. A shell may have gaps between its marks, so its centre is a mean and needn't be a level. Weight in a distant band can pull a mark far out, and the centre too.", "Densities of states are of both spins, and are converged to about 5%, except beside narrow peaks and in dips. Those at the Fermi level are averaged over about 0.1 eV, so beside a steep edge they take in its tail.", "The rest of the states lies in shells that aren't named, such as most elements' outer s, or in no orbital, as between the atoms. Most metals' empty p shells aren't projected on, so their neighbours' counts and shares take in part of that weight.", "These states are calculated without spin–orbit coupling, which would split Au 5d and Te 5p.", "The remaining notes are on the crystal's structure and ground state.", "r²SCAN+rVV10 can give a metal moments that are too large, or that the real one lacks, and can choose the wrong order."], "values": {"filled_shells": {"Mn 3d": {"electrons_per_atom": 5.4, "centre_eV": -3.46, "lower_mark_eV": -4.6, "upper_mark_eV": -1.6}, "Au 5d": {"electrons_per_atom": 9.7, "centre_eV": -3.35, "lower_mark_eV": -4.8, "upper_mark_eV": -2.3}, "Te 5s": {"electrons_per_atom": 1.8, "centre_eV": -11.57, "lower_mark_eV": -12.3, "upper_mark_eV": -8.4}, "Te 5p": {"electrons_per_atom": 4.6, "centre_eV": -3.07, "lower_mark_eV": -5.5, "upper_mark_eV": -0.9}}, "states_at_the_fermi_level_per_eV_per_atom": 0.24, "mean_states_per_eV_per_atom_in_ranges_from_the_fermi_level": {"−1.5 to 0 eV": 0.37, "−0.3 to 0 eV": 0.29, "0 to 0.3 eV": 0.23, "0 to 1.5 eV": 0.32}, "shares_at_the_fermi_level_percent": {"Te 5p": 70, "Mn 3d": 17, "Au 5d": 5, "Te 5s": 2, "the rest": 6}, "states_at_the_fermi_level_per_eV_per_atom_of_its_element": {"Mn 3d": 0.16, "Au 5d": 0.046, "Te 5s": 0.011, "Te 5p": 0.34}}, "structure": {"cell": {"a": 4.003, "c": 24.509}, "sites": [["Mn", "3a", 0, 0, 0], ["Au", "3b", 0, 0, 0.5], ["Te", "6c", 0, 0, 0.3953]], "relaxed_in": "r²SCAN+rVV10", "starting_structure": "a calculated one from the Alexandria database"}, "ground_state": {"method": "r²SCAN+rVV10", "program": "our DFT code", "energy_above_hull_meV_per_atom": 116, "magnetic_order": "antiferromagnetic"}, "notes_on_the_results": {"notes": ["Within 1.5 eV of the Fermi level the density of states, per eV and atom and averaged over about 0.1 eV, is highest (0.76) at −0.55 eV. It stays above half of that from −0.72 to −0.33 eV. Within 1.5 eV of the Fermi level it is lowest (0.18) at +0.40 eV."]}, "run_times": {"this_property": ["Our DFT code, r²SCAN+rVV10 single point with density of states (8 atoms, 10×10×10 k-mesh, 19×19×19 k-mesh for the density of states, spin-polarised): 6.8 min on 16 vCPUs (Intel Xeon)."]}}